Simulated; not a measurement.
{"formula": "CaUSbO2", "space_group": "I4mm", "property": "altermagnetism and spin splitting", "method": {"name": "r²SCAN", "program": "dft", "known_error": "Its classing of a given order agreed with a second analysis for all 137 antiferromagnets in our tests, so it is as sure as the calculated order and structure."}, "notes": ["These values belong to the calculated collinear order, which may well not be the real one, and another order would have others.", "The values leave out spin–orbit coupling.", "The remaining notes are on the crystal's structure and ground state.", "A partly filled 5f shell has several states in r²SCAN, and a calculation can end in one that is up to 0.1 eV per atom above the lowest, with another gap and another ranking of the magnetic orders. In our tests, r²SCAN's volumes for metals with moments on uranium ran from 4% too small to 7% too large.", "The moments on uranium are the spins alone, without the orbital moment, which opposes the spin and is usually as large or larger. The real moments on uranium, and their order, may be quite different, and in many such metals they vanish.", "DFT can miss strong correlation in the 5f bands of uranium, so the real states at the Fermi level may be quite different.", "Without a U, r²SCAN can turn an insulating oxide or halide with moments into a metal.", "r²SCAN can give a metal moments that are too large, or that the real one lacks, and can choose the wrong order."], "caution": "The crystal's structure or ground state is in some doubt; see the notes after the results.", "values": {"is_altermagnet": false, "largest_spin_moment_within_a_sphere_μB": 1.45}, "structure": {"cell": {"a": 3.884, "c": 13.111}, "sites": [["Ca", "2a", 0, 0, 0], ["U", "2a", 0, 0, 0.322], ["Sb", "2a", 0, 0, 0.6606], ["O", "4b", 0, 0.5, 0.3986]], "relaxed_in": "r²SCAN", "starting_structure": "a calculated one from the Alexandria database"}, "ground_state": {"method": "r²SCAN", "program": "dft", "energy_above_hull_meV_per_atom": 31, "magnetic_order": "antiferromagnetic", "kind_of_order_is_decided_in_this_method": false}, "notes_on_the_results": {"notes": ["In the calculated order, spins are opposed in 1/4 of the U–U pairs at 3.88 Å and in half at 5.49 Å. The real crystal's pattern can be another.", "It isn't an altermagnet, since a translation takes one spin's atoms to the other's, which makes the two spins' bands the same at every k-point. None of the orders that were searched is one.", "The remaining notes are on the crystal's structure and ground state.", "The magnetic order is undecided, since the lowest states are too close to rank with confidence.", "In its magnetic order, a distortion shifts atoms by up to 0.02 Å, which is averaged out in the structure that is given.", "Spin–orbit coupling takes the ground state's density of states at the Fermi level from 0.30 to 0.37 per eV per atom."]}}